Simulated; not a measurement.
{"formula": "La4Cu6MnS10", "space_group": "P-1", "property": "relaxed structure and ground state", "method": {"name": "PBE", "program": "dft", "in_general": "The crystal is relaxed with density functional theory in a plane-wave PAW code, using PBE, a GGA functional, with spin. DFT starts from a learned potential's guess (PET-MAD or PET-OMat) where that lies near the starting structure, and from the starting structure too where the guess goes far. A few collinear magnetic orders are tried wherever a moment survives, and the relaxation keeps the starting symmetry unless such an order lowers it. All this is at 0 K, for perfectly ordered crystals, without zero-point energy, spin–orbit coupling, a Hubbard U or long-range dispersion forces."}, "structure": {"cell": {"a": 6.625, "b": 7.312, "c": 8.845, "alpha": 83.41, "beta": 74.33, "gamma": 89.71}, "sites": [["La", "2i", 0.2224, 0.4258, 0.6718], ["La", "2i", 0.4405, 0.0894, 0.2525], ["Cu", "2i", 0.058, 0.8368, 0.5472], ["Cu", "2i", 0.1664, 0.4045, 0.0728], ["Cu", "2i", 0.2755, 0.7098, 0.1507], ["Mn", "1a", 0, 0, 0], ["S", "2i", 0.0285, 0.9155, 0.2813], ["S", "2i", 0.18, 0.407, 0.3321], ["S", "2i", 0.1811, 0.6939, 0.916], ["S", "2i", 0.3716, 0.2049, 0.9252], ["S", "2i", 0.4116, 0.7704, 0.4998]], "relaxed_in": "PBE", "starting_structure": "a measured one from the Crystallography Open Database", "before_relaxation": {"space_group": "P-1", "cell": {"a": 6.608, "b": 7.325, "c": 8.784, "alpha": 83.46, "beta": 74.4, "gamma": 90}, "sites": [["La", "2i", 0.2226, 0.4264, 0.6741], ["La", "2i", 0.4391, 0.0902, 0.2543], ["Cu", "2i", 0.0617, 0.8378, 0.5549], ["Cu", "2i", 0.1653, 0.4006, 0.0739], ["Cu", "2i", 0.2822, 0.6996, 0.1607], ["Mn", "1a", 0, 0, 0], ["S", "2i", 0.028, 0.9134, 0.2838], ["S", "2i", 0.182, 0.4085, 0.3344], ["S", "2i", 0.1878, 0.6903, 0.9166], ["S", "2i", 0.3669, 0.199, 0.9267], ["S", "2i", 0.4161, 0.7692, 0.4976]]}}, "values": {"volume_Å3_per_atom": 19.51, "density_g_per_cm3": 5.32, "formation_energy_eV_per_atom": -1.199, "band_gap_eV": 1.25, "least_direct_gap_eV": 1.26, "magnetic_order": "antiferromagnetic", "net_spin_moment_μB_per_formula_unit": 0.0, "largest_atomic_spin_moment_μB": 4.17}, "measured": ["Measured at an unlisted temperature: a = 6.608 Å, b = 7.325 Å, c = 8.784 Å, α = 83.46°, β = 74.40° and γ = 90.00° (Ijjaali et al., Journal of Solid State Chemistry 172, 127, 2003; COD 1531571). The relaxed volume is 0.7% larger. In the measured cell, the relaxed fractional coordinates put every atom within 0.13 Å of its measured place."], "notes_on_the_results": {"notes": ["Relaxed La₄Cu₆MnS₁₀: space group P-1, 21 atoms in the primitive cell, 19.51 Å³ per atom, 5.32 g/cm³", "Neighbours: La1 has 7 S at 2.89 to 3.11 Å and 4 Cu at 3.28 to 3.45 Å [1 more S at 3.90 Å]. La2 has 7 S at 2.89 to 3.07 Å and 4 Cu at 3.29 to 3.46 Å. Cu1 has 4 S at 2.32 to 2.46 Å, 1 Cu at 2.62 Å and 3 La (1 at 3.36, 1 at 3.37 and 1 at 3.46 Å) [CuS₄ tetrahedron, angles 101 to 116°]. Cu2 has 4 S at 2.27 to 2.39 Å, 1 Cu at 2.57 Å, 3 La (1 at 3.28, 1 at 3.44 and 1 at 3.45 Å) and 1 Mn at 3.35 Å [CuS₄ tetrahedron, angles 99 to 118°; 1 more Cu at 3.09 Å]. Cu3 has 4 S at 2.32 to 2.55 Å, 1 Cu at 2.57 Å, 1 Mn at 3.20 Å and 2 La at 3.29 and 3.35 Å [CuS₄ tetrahedron, uneven bonds, angles 103 to 119°]. Mn has 6 S (2 at 2.55, 2 at 2.62 and 2 at 2.77 Å) [MnS₆ octahedron, angles 85 to 95°]. S1 has 3 Cu (1 at 2.37, 1 at 2.42 and 1 at 2.46 Å), 1 Mn at 2.55 Å and 2 La at 2.93 and 2.95 Å. S2 has 3 Cu (1 at 2.32, 1 at 2.34 and 1 at 2.55 Å) and 3 La (1 at 2.92, 1 at 2.93 and 1 at 3.11 Å). S3 has 3 Cu (1 at 2.34, 1 at 2.38 and 1 at 2.39 Å), 1 Mn at 2.62 Å and 2 La at 2.91 and 3.04 Å. S4 has 2 Cu at 2.27 and 2.32 Å (113° apart), 1 Mn at 2.77 Å and 3 La (1 at 2.89, 1 at 2.99 and 1 at 3.07 Å). S5 has 1 Cu at 2.32 Å and 4 La at 2.89 to 2.98 Å. The shortest La–Mn distance is 3.87 Å.", "Formation energy: −1.199 eV per atom, from double hcp La (space group P6_3/mmc), fcc Cu (space group Fm-3m), α-Mn (space group I-43m, taken as ferrimagnetic, unlike the real metal) and orthorhombic S₈ (space group Fddd).", "Magnetism: antiferromagnetic, with no net moment. Spins are opposed in all of the Mn–Mn pairs at 6.63 Å and in none at 7.31 Å. The spins form alternating (101) layers, 5.9 Å apart. The moments within atomic spheres, whose radii are about 0.4 of each atom's shortest bond and so grow with it, are Mn ±4.17 μB. With these spins parallel, the net moment is 5.00 μB per formula unit, which counts the spin outside the spheres too.", "This is the lowest state found from eight collinear starts. On the structure relaxed from parallel spins, rougher runs with fewer k-points give the states these energies in meV per Mn, by the share of Mn–Mn pairs that are opposed: this order (all at 6.63 Å, none at 7.31 Å and all at 8.85 Å), −7.5; none at 6.63 Å, all at 7.31 Å and all at 8.85 Å, −7.2; all at 6.63 Å, all at 7.31 Å and all at 8.85 Å, −6.8; none at 6.63 Å, all at 7.31 Å and none at 8.85 Å, −6.3; parallel, 0. With the full k-points, and relaxed only where that promised a gain, this state lies 5.9 meV per Mn below parallel spins. Relaxing this order promised next to no gain, so its structure is the one to which the parallel start relaxed. The list leaves out further states, from −5.7 up.", "Band gap (PBE): 1.25 eV, indirect. The least direct gap is 1.26 eV. That is in the zone of the magnetic cell, which is twice as large as the crystal's primitive cell and folds its bands."]}, "run_times": {"this_calculation": ["The learned potential PET-OMat, first guess at the structure, which DFT may not use (21 atoms): 13 s on 4 vCPUs (AMD EPYC).", "PBE single point, 6 runs (21 atoms, spin-polarised): from 13 s (16 k-points, light settings) to 54 s (30 k-points) on 4 vCPUs, summing to 2.0 min.", "PBE single point, 9 runs (spin-polarised): from 10 s (42 atoms, 9 k-points, light settings) to 40 s (42 atoms, 48 k-points) on 16 vCPUs, summing to 3.0 min.", "PBE relaxation (21 atoms, 30 k-points, spin-polarised, 6 steps): 37 s on 16 vCPUs (Intel Xeon).", "PBE single point (42 atoms, 60 k-points, spin-polarised): 4.1 min on 32 vCPUs (AMD EPYC).", "PBE single point with band energies, 3 runs (42 atoms, 48 k-points, spin-polarised): from 37 s (bands at 15 k-points) to 1.9 min (bands at 82 k-points) on 16 vCPUs, summing to 3.8 min.", "Together these used 4.3 vCPU-hours."]}}